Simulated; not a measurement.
{"formula": "Li2Ba3NpO6", "space_group": "C2/m", "property": "relaxed structure and formation energy", "method": {"name": "r²SCAN", "program": "dft", "known_error": "On compounds of Pa to Cm in our tests, with or without rVV10, it missed over 50 measured formation enthalpies by 0.07 to 0.08 eV per atom and 147 volumes by 2.2% on average."}, "notes": ["A learned potential took the relaxation's first steps, and DFT finished it. No distortion of lower symmetry was looked for, except any that an order of spins or orbitals brings, so the crystal may be unstable against one.", "The values with spin–orbit coupling rest on a further run, with no atom moved and the spins started along c. All the others leave it out. With Pa to Cm we haven't tested the coupling's effect on the formation energy against measurement, and it can differ much between functionals and between programs.", "The hull is built from a list of measured and predicted phases of these elements, in the same method. Most of those were relaxed by a learned potential and then loosely by DFT, which in a few left the potential's cell as it was.", "In our tests the cohesive energies of Th to Cm missed by up to 1 eV per atom.", "A label such as Ba1 counts that element's sites, in the structure's order.", "The formation energy is relative to bcc Li, bcc Ba, α-Np and O₂ molecules.", "Our list of phases has no other structure of this formula, so none was compared.", "A partly filled 5f shell has several states in r²SCAN, and a calculation can end in one that is up to 0.1 eV per atom above the lowest, with another gap and another ranking of the magnetic orders. An order of the 5f electrons can distort a crystal far more here than it really does: in our tests it strained a cubic one by 3.5%.", "The moments on neptunium are the spins alone, without the orbital moment, which opposes the spin and is usually as large or larger. The real moments on neptunium, and their order, may be quite different, or they may vanish.", "Neptunium has no stable isotope, so this crystal is radioactive.", "r²SCAN can give a metal moments that are too large, or that the real one lacks, and can choose the wrong order."], "caution": "Some of these results are doubtful; see the notes after them.", "structure": {"cell": {"a": 10.423, "b": 6.01, "c": 7.075, "beta": 92.31}, "sites": [["Li", "4i", 0.3328, 0, 0.7709], ["Ba", "2a", 0, 0, 0], ["Ba", "4i", 0.3286, 0, 0.3554], ["Np", "2c", 0, 0, 0.5], ["O", "4i", 0.1569, 0, 0.7057], ["O", "8j", 0.0944, 0.244, 0.3324]], "relaxed_in": "r²SCAN", "before_relaxation": {"source": "a calculated one from the Alexandria database", "space_group": "P-3m1", "cell": {"a": 6.052, "c": 7.174}, "sites": [["Li", "2d", "1/3", "2/3", 0.2232], ["Ba", "1a", 0, 0, 0], ["Ba", "2d", "1/3", "2/3", 0.643], ["Np", "1b", 0, 0, 0.5], ["O", "6i", 0.1637, 0.8363, 0.3238]]}}, "values": {"formation_energy_eV_per_atom": -2.734, "energy_above_hull_meV_per_atom": 112, "cohesive_energy_eV_per_atom": 5.29, "band_gap_eV": 0.0, "states_at_fermi_level_per_eV_per_atom": 0.06, "unenhanced_sommerfeld_coefficient_mJ_per_K2_per_mol_of_atoms": 0.14, "density_g_per_cm3": 5.69, "volume_Å3_per_atom": 18.45, "magnetic_order": "antiferromagnetic", "kind_of_order_is_decided_in_this_method": true, "net_moment_μB_per_formula_unit": 0.0, "formation_energy_with_spin_orbit_eV_per_atom": -2.748, "band_gap_with_spin_orbit_eV": 0.0, "states_at_fermi_level_with_spin_orbit_per_eV_per_atom": 0.07, "dimensions_of_bonding": 3, "is_polar": false, "nearest_neighbours_Å": {"Li–O": 1.87, "Np–O": 2.14, "Ba–O": 2.7}, "neighbours": {"Li": "3 O (1 at 1.87 and 2 at 1.88 Å) [LiO₃, with angles of 108 and 110°]", "Ba1": "6 O (2 at 2.70 and 4 at 2.91 Å)", "Ba2": "9 O at 2.78 to 3.18 Å and 1 Li at 2.94 Å", "Np": "6 O (2 at 2.14 and 4 at 2.15 Å) [NpO₆ octahedron, angles 86 to 94°]", "O1": "1 Li at 1.87 Å, 1 Np at 2.14 Å and 4 Ba (1 at 2.70, 2 at 3.04 and 1 at 3.11 Å)", "O2": "1 Li at 1.88 Å, 1 Np at 2.15 Å and 4 Ba at 2.78 to 3.18 Å"}, "shortest_distances_of_other_pairs_Å": {"Ba–Np": 3.54, "Li–Np": 3.9}, "lowest_mixture_of_other_formulas": [{"formula": "BaNpO3", "space_group": "Pnma", "share_of_atoms": 0.417, "formation_energy_eV_per_atom": -3.433, "structure_is_by_analogy": true}, {"formula": "BaO", "space_group": "Fm-3m", "share_of_atoms": 0.333, "formation_energy_eV_per_atom": -2.759, "structure_is_from": "the Materials Project"}, {"formula": "Li2O", "space_group": "Fm-3m", "share_of_atoms": 0.25, "formation_energy_eV_per_atom": -1.982, "structure_is_from": "the Materials Project"}], "energy_above_that_mixture_meV_per_atom": 112}, "notes_on_the_results": {"notes": ["The states at the Fermi level are averaged over about 0.1 eV. Its bands overlap so little that this average may be what gives it most of them, so they and the Sommerfeld coefficient are only rough.", "The crystal's relaxation began in space group P-3m1 with 12 atoms in the primitive cell, and didn't keep that symmetry.", "Through its 3 O, Li shares a face with 1 Ba, edges with 3 Ba, and corners with 3 Ba and 3 Np. Through its 6 O, Ba1 shares faces with 2 Np, edges with 6 Ba, and corners with 6 Li and 6 Ba (Ba–O–Ba 176 to 178°). Through its 9 O, Ba2 shares faces with 1 Li, 3 Ba and 3 Np, edges with 3 Li and 3 Ba, and corners with 9 Ba. Through its 6 O, Np shares faces with 8 Ba, and corners with 6 Li.", "It has no gap, as the valence and conduction bands overlap, by at least 0.04 eV. r²SCAN puts the filled 5f levels of neptunium too high and the empty ones too low, which can close a gap. Such salts are usually insulators, so the real crystal may well have a gap.", "With spin–orbit coupling it has no gap, as the valence and conduction bands overlap by at least 0.04 eV. Without it there is none, as they overlap by at least 0.04 eV. The two overlaps come from different k-points, so a change in them needn't all be the coupling's."]}, "run_times": {"relaxation_and_ground_state": ["The learned potential PET-OMat, first guess at the structure, which DFT may not use (12 atoms): 9 s on 4 vCPUs (AMD EPYC).", "r²SCAN single point, 6 runs (12 atoms): from 6 s (144 k-points, light settings) to 20 s (100 k-points, spin-polarised, light settings) on 4 vCPUs (AMD EPYC), summing to 87 s.", "r²SCAN single point, 12 runs (spin-polarised): from 7 s to 3.9 min (both of those: 24 atoms, 72 k-points, light settings) on 16 vCPUs, summing to 16 min.", "r²SCAN relaxation, 5 runs (spin-polarised): from 37 s (12 atoms, 243 k-points, 7 steps) to 11 min (24 atoms, 90 k-points, 12 steps) on 16 vCPUs, summing to 26 min.", "r²SCAN single point with band energies, 3 runs (24 atoms, 192 k-points, spin-polarised): from 73 s (bands at 35 k-points) to 4.6 min (bands at 164 k-points) on 16 vCPUs, summing to 8.7 min.", "r²SCAN single point with density of states (24 atoms, 48 k-points, 384-point k-mesh for the density of states, spin-polarised): 1.9 min on 16 vCPUs (Intel Xeon).", "r²SCAN+SOC single point with density of states (24 atoms, 48 k-points, 384-point k-mesh for the density of states): 15 min on 16 vCPUs (Intel Xeon).", "r²SCAN+SOC single point with band energies (24 atoms, 48 k-points, bands at 13 k-points): 3.2 min on 16 vCPUs (AMD EPYC).", "Together these used 19 vCPU-hours."]}}